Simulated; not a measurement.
{"material": "amorphous C₅₃H₄₀Si₇ at 1.831 g/cm³", "family": "covalent amorphous films", "design": {"base": "C", "second": "H", "second_percent": 40, "third": "Si", "third_percent": 7, "fourth": null, "fourth_percent": 0, "packing": 76}, "nominal_atomic_percent": {"C": 53.0, "H": 40.0, "Si": 7.0}, "method": "One cell of this glass, which learned potentials quenched from the melt and DFT then relaxed. One cell's values scatter about the glass's. Springs hindered gas molecules from forming while it was hot, and where there is Si they also hinder any O from bonding to C or H. The density is an input. So fast a quench leaves far more dangling bonds than a real film has, and the composition may really crystallise or unmix. VASP then calculated the cells in r²SCAN+rVV10 at one k-point, without spin. A cell counts as relaxed if no force is over 0.15 eV/Å. A learned potential proposes how the ions follow a strain or a field, and directions in which it slides are pinned. That can leave one cell's modulus a fifth too high. The moduli are Voigt's averages, an upper bound. Neighbours are counted within 0.4 Å of the sum of their covalent radii but not across four-membered rings, and their means are over the atoms other than hydrogen. The mean bond length averages each kind of bond's median, and leaves out bonds to hydrogen. The formation energy is from the elements' crystals and molecules, whose runs had their own cutoff and k-meshes, with no correction. The electrons' responses are plain r²SCAN's. The spectrum is of independent electrons on a finer mesh, with the empty bands raised by HSE06's shift. The index is at 633 nm, from ε∞ in a finite field, with that spectrum's dispersion. A defect's absorption can pull a cell's index below √ε∞.", "check_against_measurements": {"summary": "Against measurements on deposited films, at their measured densities, this method's mean error, and its root-mean-square error in a change, were: Young's modulus 15% high and 31% (9 cases, and 4 with no value); index 31% high and 76% (10 cases, and 7 with no value); dielectric constant κ 4% low and 23% (13 cases, and 1 with no value). Over amorphous materials of all sorts, they were 1% high and 2% for 50 bond lengths, and 1% high and 13% for 53 coordination numbers. The index did no better than predicting no change. No formation energy or thermal conductivity was compared.", "properties": {"Young's modulus": {"bar": "missed, with an error in a change of 31%, against a bar of 22% and 143% for predicting no change", "least_change_taken_as_resolved": "37%"}, "dielectric constant κ": {"bar": "missed, with an error in a change of 23%, against a bar of 15% and 40% for predicting no change", "least_change_taken_as_resolved": "27%"}, "mean bond length": {"bar": "missed, with an error in a change of 2.7% among films, against a bar of 2% and 22% for predicting no change", "least_change_taken_as_resolved": "4%"}, "mean coordination number": {"bar": "missed, with an error in a change of 13% (15% among films), against a bar of 10% and 69% for predicting no change", "least_change_taken_as_resolved": "17%"}}, "failed": {"refractive index": "an error in a change of 76%, against a bar of 3.5% and 18% for predicting no change"}}, "atoms_in_the_cell": {"C": 74, "H": 56, "Si": 10}, "density_g_per_cm3": 1.831, "youngs_modulus_gpa": 100.682, "mean_coordination": 3.429, "mean_bond_length_angstrom": 1.601, "formation_energy_ev_per_atom": 0.143, "pressure_gpa": 3.432, "bulk_modulus_gpa": 73.687, "shear_modulus_gpa": 39.568, "hse06_gap_between_levels_at_gamma_ev": 0.273, "failures": ["It gave no response to a field. Its gap in r²SCAN is under 0.25 eV, which is too narrow for a finite field."], "structure_from_the_learned_potential": {"cubic_cell_side_angstrom": 10.36, "positions_angstrom": {"C": [[7.916, 6.916, 9.99], [0.964, 1.213, 2.988], [8.559, 0.935, 5.759], [6.877, 9.767, 4.886], [2.893, 8.661, 5.341], [9.148, 10.276, 6.531], [4.901, 5.815, 5.83], [4.46, 4.596, 5.774], [5.295, 9.991, 2.952], [10.283, 6.746, 7.783], [10.011, 7.952, 8.488], [9.008, 2.275, 5.859], [3.762, 1.742, 6.759], [4.35, 2.057, 9.694], [7.515, 1.515, 9.113], [5.828, 0.596, 2.104], [8.227, 7.719, 0.671], [6.083, 6.135, 2.826], [8.621, 8.548, 8.215], [1.268, 2.372, 3.864], [3.597, 2.17, 3.1], [7.863, 4.45, 9.322], [8.844, 7.21, 1.924], [7.414, 1.528, 3.726], [1.339, 1.986, 8.522], [8.471, 3.282, 5.006], [2.334, 7.132, 2.389], [9.985, 7.993, 4.796], [9.499, 5.068, 6.291], [7.02, 1.231, 2.391], [7.557, 0.625, 4.787], [5.809, 9.454, 7.04], [0.593, 8.334, 9.406], [8.301, 5.52, 10.0], [7.302, 1.875, 0.161], [7.498, 7.505, 8.684], [6.634, 7.526, 5.788], [6.968, 8.944, 6.169], [0.479, 9.523, 10.267], [4.923, 2.437, 6.862], [10.11, 2.869, 1.026], [7.706, 2.903, 3.909], [8.626, 4.654, 5.266], [1.96, 0.632, 2.291], [3.416, 5.838, 8.545], [2.07, 6.421, 8.723], [9.351, 1.754, 1.669], [7.718, 6.904, 5.291], [1.776, 5.754, 2.731], [9.577, 6.424, 6.656], [5.297, 7.047, 6.016], [7.768, 5.602, 4.671], [8.968, 7.558, 5.831], [3.024, 1.421, 5.465], [9.982, 2.653, 6.793], [6.986, 5.204, 3.567], [3.951, 3.371, 0.205], [0.951, 5.835, 8.176], [3.246, 1.262, 2.162], [2.735, 2.438, 4.289], [7.928, 1.672, 1.357], [5.841, 9.39, 4.057], [1.915, 7.686, 9.408], [6.73, 4.174, 8.405], [1.684, 3.482, 8.603], [5.325, 3.351, 5.744], [0.838, 4.459, 7.877], [0.3, 1.639, 7.488], [10.257, 0.311, 7.295], [8.016, 9.199, 0.684], [8.473, 8.871, 6.695], [7.068, 3.896, 3.141], [9.924, 0.974, 2.613], [10.239, 4.065, 6.986]], "H": [[6.265, 2.082, 0.374], [6.512, 3.607, 2.261], [10.066, 10.225, 9.962], [4.627, 3.361, 1.069], [5.75, 0.177, 7.053], [1.615, 7.928, 2.593], [10.291, 7.154, 4.178], [8.777, 9.649, 1.31], [5.223, 2.847, 4.786], [3.591, 0.604, 5.013], [1.749, 10.14, 1.677], [0.948, 1.662, 9.489], [2.709, 3.603, 8.254], [0.269, 9.252, 0.94], [9.179, 5.327, 0.244], [0.822, 2.771, 1.17], [2.91, 3.45, 4.62], [2.061, 0.986, 5.729], [6.232, 6.024, 1.755], [8.365, 7.664, 2.79], [1.458, 5.7, 3.776], [3.189, 8.987, 4.349], [6.351, 3.664, 5.806], [8.356, 1.965, 8.582], [0.637, 2.354, 4.745], [9.574, 8.772, 4.156], [8.788, 6.133, 2.043], [0.451, 9.915, 7.823], [9.904, 2.935, 10.323], [0.998, 3.296, 3.339], [2.531, 4.979, 2.584], [7.096, 9.403, 1.238], [5.041, 5.893, 3.048], [7.368, 6.719, 7.944], [3.458, 5.134, 7.731], [0.493, 8.391, 5.301], [7.189, 4.021, 7.416], [2.98, 3.198, 0.667], [2.09, 9.308, 5.68], [1.705, 3.786, 9.648], [6.045, 5.005, 8.261], [9.896, 7.505, 1.972], [9.777, 3.813, 1.464], [4.109, 6.645, 8.281], [6.258, 7.172, 3.086], [5.542, 5.57, 10.253], [4.341, 9.564, 2.667], [3.192, 7.334, 3.034], [3.389, 4.434, 5.863], [5.302, 8.509, 4.354], [4.547, 2.688, 3.037], [1.418, 10.072, 10.271], [0.915, 5.498, 2.112], [8.522, 3.609, 9.421], [9.351, 0.186, 3.082], [2.491, 7.647, 5.255]], "Si": [[7.839, 9.98, 9.331], [4.109, 5.247, 10.173], [4.231, 8.521, 6.639], [5.852, 2.465, 8.509], [3.086, 1.192, 8.417], [4.518, 8.933, 0.122], [4.5, 0.795, 0.799], [3.154, 9.099, 8.633], [6.057, 8.766, 8.806], [3.039, 7.215, 0.654]]}}, "structure_relaxed_by_dft": {"cubic_cell_side_angstrom": 10.36, "positions_angstrom": {"C": [[7.936, 6.913, 9.994], [0.962, 1.143, 2.991], [8.553, 0.945, 5.788], [6.885, 9.76, 4.899], [2.85, 8.575, 5.379], [9.151, 10.275, 6.544], [4.932, 5.781, 5.719], [4.691, 4.584, 5.267], [5.237, 10.055, 3.03], [10.308, 6.772, 7.766], [10.027, 7.975, 8.492], [9.0, 2.289, 5.884], [3.711, 1.795, 6.805], [4.329, 2.097, 9.731], [7.466, 1.507, 9.11], [5.795, 0.652, 2.165], [8.241, 7.719, 0.674], [6.143, 6.17, 2.786], [8.629, 8.561, 8.223], [1.189, 2.277, 3.932], [3.52, 2.3, 3.168], [7.894, 4.455, 9.303], [8.888, 7.228, 1.917], [7.421, 1.537, 3.751], [1.303, 2.008, 8.582], [8.471, 3.295, 5.014], [2.305, 7.083, 2.371], [9.972, 8.01, 4.789], [9.5, 5.08, 6.298], [7.01, 1.239, 2.404], [7.577, 0.621, 4.791], [5.778, 9.437, 7.053], [0.598, 8.323, 9.433], [8.343, 5.521, 9.989], [7.311, 1.925, 0.165], [7.516, 7.511, 8.688], [6.619, 7.517, 5.78], [6.961, 8.943, 6.172], [0.487, 9.502, 10.317], [4.851, 2.531, 6.89], [10.087, 2.876, 1.097], [7.713, 2.91, 3.908], [8.629, 4.667, 5.268], [2.016, 0.598, 2.352], [3.442, 5.848, 8.507], [2.088, 6.427, 8.72], [9.355, 1.704, 1.673], [7.713, 6.912, 5.284], [1.712, 5.702, 2.659], [9.577, 6.442, 6.653], [5.283, 7.005, 6.061], [7.785, 5.616, 4.651], [8.959, 7.571, 5.834], [3.005, 1.398, 5.515], [9.957, 2.667, 6.835], [7.026, 5.221, 3.533], [3.962, 3.426, 0.224], [0.964, 5.853, 8.164], [3.251, 1.342, 2.246], [2.64, 2.436, 4.391], [7.919, 1.657, 1.359], [5.801, 9.422, 4.102], [1.929, 7.682, 9.424], [6.739, 4.202, 8.406], [1.63, 3.509, 8.695], [5.356, 3.27, 5.685], [0.838, 4.474, 7.89], [0.276, 1.652, 7.534], [10.258, 0.317, 7.315], [7.97, 9.194, 0.698], [8.464, 8.871, 6.701], [7.105, 3.908, 3.103], [9.942, 0.884, 2.57], [10.224, 4.078, 7.015]], "H": [[6.278, 2.172, 0.388], [6.568, 3.63, 2.204], [10.086, 10.216, 10.004], [4.641, 3.417, 1.094], [5.712, 0.163, 7.105], [1.602, 7.887, 2.617], [10.288, 7.163, 4.177], [8.701, 9.676, 1.339], [5.301, 2.6, 4.824], [3.656, 0.637, 5.057], [1.884, 10.097, 1.721], [0.903, 1.668, 9.544], [2.684, 3.659, 8.458], [0.264, 9.228, 0.99], [9.229, 5.316, 0.226], [0.806, 2.804, 1.243], [2.716, 3.434, 4.824], [2.08, 0.88, 5.779], [6.358, 6.13, 1.716], [8.387, 7.652, 2.79], [1.377, 5.615, 3.701], [3.11, 8.876, 4.366], [6.406, 3.509, 5.81], [8.315, 1.92, 8.549], [0.562, 2.113, 4.808], [9.536, 8.773, 4.14], [8.885, 6.146, 2.032], [0.472, 9.922, 7.83], [9.883, 2.987, 0.032], [0.81, 3.209, 3.484], [2.453, 4.913, 2.487], [7.016, 9.342, 1.22], [5.088, 5.902, 2.92], [7.395, 6.731, 7.935], [3.479, 5.155, 7.668], [0.48, 8.436, 5.277], [7.166, 4.024, 7.403], [2.979, 3.284, 0.675], [2.062, 9.24, 5.732], [1.538, 3.818, 9.741], [6.061, 5.047, 8.272], [9.927, 7.579, 1.961], [9.724, 3.791, 1.582], [4.122, 6.67, 8.244], [6.27, 7.199, 3.117], [5.584, 5.603, 10.269], [4.282, 9.624, 2.734], [3.172, 7.244, 3.027], [4.12, 4.536, 4.34], [5.263, 8.531, 4.389], [4.411, 2.918, 3.085], [1.437, 10.043, 10.322], [0.854, 5.485, 2.016], [8.534, 3.595, 9.401], [9.379, 0.068, 3.013], [2.442, 7.555, 5.342]], "Si": [[7.793, 9.961, 9.337], [4.147, 5.288, 10.149], [4.216, 8.482, 6.65], [5.823, 2.507, 8.52], [3.054, 1.223, 8.461], [4.53, 8.965, 0.152], [4.486, 0.856, 0.833], [3.151, 9.133, 8.649], [6.035, 8.732, 8.808], [3.044, 7.24, 0.651]]}}, "run_times": ["melt and quenches on learned NEPs in LAMMPS, and an anneal on PET-MAD-S 1.6, 6 runs (139 to 141 atoms): 4,783 to 10,554 s each on 4 vCPUs (AMD EPYC, Intel Xeon).", "r²SCAN+rVV10 relaxation in VASP, 6 runs (139 to 141 atoms): 584 to 1,939 s each on 16 vCPUs (AMD EPYC, Intel Xeon).", "r²SCAN response to a field in VASP (140 atoms): 2,443 s on 16 vCPUs (AMD EPYC).", "r²SCAN+rVV10 force constants in VASP (140 atoms): 961 s on 16 vCPUs (AMD EPYC).", "r²SCAN+rVV10 elastic constants in VASP, 6 runs (139 to 141 atoms): 720 to 1,662 s each on 16 vCPUs (AMD EPYC, Intel Xeon).", "HSE06 levels in VASP, 4 runs (139 to 140 atoms): 95 to 707 s each on 16 vCPUs (AMD EPYC, Intel Xeon).", "r²SCAN optical spectrum in VASP, 4 runs (139 to 140 atoms): 504 to 3,592 s each on 16 vCPUs (AMD EPYC).", "r²SCAN response to a field in VASP, with no result, 3 runs: 52 to 112 s each on 16 vCPUs (AMD EPYC)."]}